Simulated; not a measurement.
{"formula": "Sr6PtZn2", "space_group": "P2_1/c", "property": "orbital make-up of the electronic states", "method": {"name": "r²SCAN, with Löwdin's projections of the states", "program": "our DFT code", "known_error": "In our tests on 61 crystals, our DFT code and VASP agreed within 0.05 eV on a centre and 1 point on a share nine times in ten, but another choice of orbitals often changes a share by 10 to 60% of itself, and typically moves a centre by 0.1 eV, or by 0.3 for an early metal's d and 0.7 for a metal's p."}, "notes": ["Our DFT code projects the states on free atoms' orbitals, made orthogonal by Löwdin's method, and our own script averages over energy, so counts and shares are approximate.", "The values leave out spin–orbit coupling."], "caution": "Some of these results are doubtful; see the notes after them.", "structure": {"cell": {"a": 7.47, "b": 8.471, "c": 13.446, "beta": 123.1}, "sites": [["Sr", "4e", 0.1036, 0.0383, 0.2453], ["Sr", "4e", 0.2263, 0.6887, 0.0659], ["Sr", "4e", 0.3924, 0.1726, 0.0643], ["Pt", "2a", 0, 0, 0], ["Zn", "4e", 0.3014, 0.1135, 0.7496]], "relaxed_in": "r²SCAN", "starting_structure": "a calculated one from the Alexandria database"}, "values": {"filled_shells": null, "shares_at_the_fermi_level_percent": null}, "ground_state": {"method": "r²SCAN", "program": "our DFT code", "energy_above_hull_meV_per_atom": 44, "magnetic_order": "ferromagnetic"}, "notes_on_the_results": {"notes": ["A run for this analysis departs from the ground state's: a moment differs by 0.24 μB. So one of the two isn't converged, or they are in different states. For that reason its figures, which follow, don't count as the crystal's values. Filled states per atom, of the shells that this analysis covers, with their centre, and in brackets their mean energies around the 10% and the 90% mark: Pt 5d, 9.6 electrons at −3.12 eV (−3.20 to −3.03); Zn 3d, 10.0 electrons at −7.33 eV (−7.37 to −7.29). Energies are from the Fermi level, and states are counted down to −12 eV, or −17 for Zn 3d. A shell may have gaps between its marks, and a little weight in a distant band can pull either one far out.", "A run for this analysis departs from the ground state's: a moment differs by 0.24 μB. So one of the two isn't converged, or they are in different states. For that reason its figures, which follow, don't count as the crystal's values. States at the Fermi level, per eV and per atom of each element: Sr 4d 0.656, Pt 5d 0.072 and Zn 3d 0.003. So the states there are 63% Sr 4d, 1% Pt 5d and 36% in other orbitals. The d shell of Sr is wide enough to take in part of its neighbours' states, so its share can be too high. All the states, of both spins, per eV and atom: 0.699 at the Fermi level. Below it they average 0.722 over 0.3 eV and 0.583 over 1.5 eV, and above it 0.963 and 1.048. Within 1.5 eV of the Fermi level, and averaged over about 0.1 eV, that density is highest (1.34) at +1.15 eV. It is lowest (0.47) at −0.65 eV.", "The remaining notes are on the crystal's structure and ground state.", "DFT often gives a metal weak moments that the real one lacks, so this one's may not be real."]}, "run_times": {"this_property": ["Our DFT code, r²SCAN single point with density of states, 6 runs (18 atoms, 432-point k-mesh for the density of states, spin-polarised): from 9.5 min (100 k-points) to 15 min (245 k-points) on 16 vCPUs (AMD EPYC), summing to 66 min.", "Our DFT code, r²SCAN single point with density of states, 2 runs (18 atoms, 245 k-points, 432-point k-mesh for the density of states, spin-polarised): 16 to 24 min each on 32 vCPUs.", "Together these used 39 vCPU-hours.", "Of these, the runs added for the analysis of the shells (methods run: r²SCAN) used 21 vCPU-hours.", "Of these, the runs added for the analysis of the Fermi level (methods run: r²SCAN) used 18 vCPU-hours.", "A calculation may also rest on runs that weren't added for it."]}}